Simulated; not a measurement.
{"formula": "ScMgFe4", "space_group": "F-43m", "property": "electric field gradients and quadrupole couplings", "method": {"name": "r²SCAN", "program": "dft", "known_error": "In our tests on 74 crystals, none a known magnet or with a U, 83 quadrupole couplings lay typically 10% from the measured ones, but small ones can be far off, and in four salts with nearly degenerate d orbitals Fe's Mössbauer splittings were mostly 1.6 to 3 times too large."}, "notes": ["The gradients are for atoms at rest. Vzz is the tensor's principal value of largest size.", "The gradients are those of the magnetic state, whose order, uneven filling of the orbitals or slight distortion can give a site a gradient or an asymmetry that the structure's symmetry forbids. Where it makes a site's atoms differ, the largest is given.", "The remaining notes are on the crystal's structure and ground state.", "r²SCAN puts the magnetic metals Cr, Fe and Co too low in energy beside many of their compounds, so one that has been made can seem unstable, most of all where that element is among its competing phases.", "r²SCAN can give a metal moments that are too large, or that the real one lacks, and can choose the wrong order."], "structure": {"cell": {"a": 7.06}, "sites": [["Sc", "4a", 0, 0, 0], ["Mg", "4c", 0.25, 0.25, 0.25], ["Fe", "16e", 0.6261, 0.6261, 0.6261]], "relaxed_in": "r²SCAN", "starting_structure": "a calculated one, made by putting other elements into a structure from the Materials Project or the Crystallography Open Database and relaxing it with the learned potential PET-OMat"}, "values": {"sites": {"Sc": {"Vzz_1e21_V_per_m2": 0.0}, "Mg": {"Vzz_1e21_V_per_m2": 0.0}, "Fe": {"Vzz_1e21_V_per_m2": -8.03, "asymmetry": 0.0, "Vzz_axis": "along ⟨111⟩"}}}, "ground_state": {"method": "r²SCAN", "program": "dft", "energy_above_hull_meV_per_atom": 75, "magnetic_order": "ferrimagnetic"}, "notes_on_the_results": {"notes": ["Among the atoms of Fe, Vzz lies along 4 different directions.", "By Löwdin's projections, Fe's d orbitals hold 6.81 electrons, and dxy + dx²−y² − (dxz + dyz)/2 − dz² is −0.09, with z along the axis of Vzz. These counts move charge from anions to cations, so they compare only between sites with like neighbours, and to about 0.03 electron. A positive imbalance makes Vzz more positive, but uneven p orbitals, which aren't counted, often outweigh it."]}, "run_times": {"this_property": ["r²SCAN single point with electric field gradients (6 atoms, 17×17×17 k-mesh, spin-polarised): 27 s on 16 vCPUs (AMD EPYC).", "r²SCAN single point with electric field gradients (6 atoms, 13×13×13 k-mesh, spin-polarised): 47 s on 4 vCPUs (AMD EPYC).", "r²SCAN single point (6 atoms, 1,024 k-points, spin-polarised): 35 s on 4 vCPUs (AMD EPYC).", "Together these used 13 vCPU-minutes."]}}